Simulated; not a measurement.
{"material": "amorphous P₂Si₂O₉ on 4H-SiC", "family": "amorphous insulators on GaN and silicon carbide", "design": {"channel": "4H-SiC", "host": "P", "guest": "Si", "share": 0.5, "nitrogen": 0}, "what": "one cell of amorphous P₂Si₂O₉", "formula": "O81P18Si18", "method": "Quenched from the melt with the learned potential PET-MAD, which also gave the vibrations, and relaxed with its cell in r²SCAN (our DFT code). The gap with vibrations is from one snapshot, so its difference from the gap at rest is noisy. A gap is at Γ. It passes over one filled level for every 20 anions, and up to as many empty ones that are spread over fewer than ten atoms. The optical permittivity is from r²SCAN in VASP.", "check_against_measurements": {"summary": "Barriers for holes were compared with 18 photoemission values from three groups, mostly of simple oxides on GaN. A change of insulator within one group's values was 0.63 eV off, against 1.03 eV for predicting no change, but among the metal oxides alone it was hardly better than predicting no change. Barriers for electrons failed the same check (1.6 eV off, no better than no change), and oxynitrides, the interface's own dipole and the other properties are unchecked.", "properties": {"barrier for holes": {"bar": "missed, with an error in a change of 0.63 eV, where 0.5 was allowed and predicting no change gives 1.03", "least_change_taken_as_resolved": "0.65 eV"}}, "failed": {"barrier for electrons": "an error in a change of 1.63 eV, against a bar of 0.50 and 1.60 for predicting no change"}}, "known_limit": "Against 12 measured cases on GaN and SiC, ten of this method's conduction edges were within about 0.8 eV, as often high as low. MgO's was about 3 eV too low, and that of an oxide of Al and Ti 1.5 eV too high. So a change in the barrier for electrons between insulators was no better than predicting none.", "caveats": ["By our own rule, a cell is partly crystallised if its cations' strongest Bragg peak is over half a perfect crystal's. Glassy ones have 0.15 to 0.4 of it, and some lie between.", "The hybrid's gaps of these glasses can miss those of real films by about 2 eV either way. Silica's is 9.9 eV against a measured 8.9 (Afanas'ev and Stesmans, 2000), and MgO's barriers on GaN are 2.3 eV for holes and 0.1 for electrons, against a measured 1.2 and 2.8 (Supardan and colleagues, 2019)."], "quench_ps": 13.8, "partly_crystallised": false, "density_g_cm3": 1.997, "optical_permittivity_zz": 2.022, "gap_ev": {"r2scan": 4.871, "hse06": 5.984, "dielectric_dependent_pbe0": 9.336, "dielectric_dependent_pbe0_with_vibrations": 8.721}, "cations": {"P": {"anions_around": 4.0, "median_bond_angstrom": 1.558}, "Si": {"anions_around": 4.056, "median_bond_angstrom": 1.618}}, "largest_force_left_ev_angstrom": 0.046, "structure_from_learned_potential": {"lattice_angstrom": [[12.677, 0.0, 0.0], [0.0, 12.677, 0.0], [0.0, 0.0, 12.677]], "sites_fractional": [["O", 0.7309, 0.9188, 0.056], ["P", 0.0975, 0.2347, 0.1695], ["O", 0.2446, 0.1062, 0.98], ["O", 0.191, 0.2667, 0.8674], ["P", 0.801, 0.5084, 0.0146], ["O", 0.7056, 0.074, 0.1916], ["P", 0.7445, 0.6182, 0.8134], ["O", 0.5713, 0.9836, 0.3259], ["O", 0.3819, 0.2422, 0.3296], ["P", 0.8616, 0.9161, 0.3401], ["O", 0.1761, 0.7911, 0.5284], ["O", 0.14, 0.014, 0.442], ["O", 0.1733, 0.4001, 0.4572], ["O", 0.1771, 0.2427, 0.2633], ["O", 0.4881, 0.6146, 0.0916], ["O", 0.036, 0.1651, 0.5238], ["O", 0.5714, 0.9182, 0.9312], ["O", 0.738, 0.5085, 0.1208], ["Si", 0.7023, 0.5083, 0.4815], ["Si", 0.7839, 0.1013, 0.462], ["O", 0.965, 0.1703, 0.7197], ["O", 0.6532, 0.5636, 0.7423], ["O", 0.6756, 0.5986, 0.3923], ["O", 0.4575, 0.544, 0.6905], ["O", 0.1861, 0.0906, 0.6236], ["P", 0.1356, 0.8028, 0.7814], ["O", 0.9458, 0.8464, 0.3729], ["O", 0.8643, 0.0312, 0.3884], ["P", 0.9435, 0.1087, 0.6253], ["P", 0.1668, 0.2017, 0.9573], ["O", 0.495, 0.665, 0.4061], ["Si", 0.235, 0.9935, 0.6922], ["O", 0.7457, 0.8745, 0.3643], ["P", 0.9032, 0.6886, 0.111], ["Si", 0.8206, 0.4125, 0.1712], ["O", 0.8084, 0.7208, 0.1658], ["O", 0.5675, 0.0476, 0.7749], ["Si", 0.2674, 0.1905, 0.3366], ["O", 0.2249, 0.1893, 0.4594], ["O", 0.1695, 0.2609, 0.0704], ["O", 0.9617, 0.774, 0.0471], ["O", 0.1141, 0.7136, 0.7035], ["O", 0.5483, 0.9617, 0.1219], ["Si", 0.2926, 0.8422, 0.5217], ["O", 0.2424, 0.7803, 0.8326], ["Si", 0.284, 0.7973, 0.9586], ["O", 0.0526, 0.1495, 0.9594], ["Si", 0.7945, 0.0056, 0.1301], ["O", 0.9027, 0.4668, 0.2495], ["Si", 0.0086, 0.0697, 0.0505], ["Si", 0.3313, 0.035, 0.9158], ["O", 0.5699, 0.2838, 0.3254], ["O", 0.3879, 0.7625, 0.5383], ["O", 0.2762, 0.0651, 0.3065], ["O", 0.5748, 0.6833, 0.6036], ["Si", 0.6421, 0.9311, 0.4184], ["Si", 0.1046, 0.6965, 0.5732], ["O", 0.1512, 0.9117, 0.2668], ["O", 0.7202, 0.3982, 0.4221], ["O", 0.087, 0.5369, 0.3389], ["O", 0.4532, 0.3277, 0.1608], ["O", 0.9602, 0.995, 0.6083], ["Si", 0.9727, 0.5662, 0.286], ["O", 0.3081, 0.9298, 0.6124], ["O", 0.5281, 0.4988, 0.2981], ["O", 0.9792, 0.6881, 0.5572], ["O", 0.6416, 0.1035, 0.9629], ["O", 0.0489, 0.8085, 0.866], ["O", 0.1389, 0.9116, 0.7273], ["O", 0.9057, 0.624, 0.3764], ["P", 0.4772, 0.2582, 0.2477], ["Si", 0.583, 0.0436, 0.215], ["P", 0.5682, 0.6011, 0.3298], ["O", 0.6864, 0.0246, 0.4924], ["O", 0.8619, 0.9392, 0.2174], ["O", 0.4286, 0.7865, 0.1879], ["O", 0.1753, 0.7872, 0.0262], ["O", 0.8476, 0.6068, 0.7627], ["O", 0.5722, 0.8468, 0.4809], ["P", 0.3751, 0.5887, 0.0248], ["Si", 0.6958, 0.3031, 0.3418], ["P", 0.5124, 0.7184, 0.1492], ["O", 0.0495, 0.9543, 0.0197], ["O", 0.4035, 0.5146, 0.9413], ["O", 0.2873, 0.5792, 0.1], ["O", 0.2982, 0.901, 0.4068], ["O", 0.0694, 0.1133, 0.1579], ["O", 0.5946, 0.6829, 0.2384], ["O", 0.502, 0.1408, 0.2118], ["O", 0.8822, 0.0706, 0.0648], ["O", 0.804, 0.5549, 0.5423], ["O", 0.7423, 0.1972, 0.3912], ["O", 0.5945, 0.7782, 0.0699], ["O", 0.8627, 0.4038, 0.0444], ["P", 0.1092, 0.4943, 0.4557], ["P", 0.6117, 0.8956, 0.041], ["P", 0.5637, 0.5693, 0.6575], ["Si", 0.0616, 0.8319, 0.9958], ["O", 0.3707, 0.7104, 0.9747], ["O", 0.7527, 0.3241, 0.2282], ["O", 0.448, 0.0788, 0.9327], ["O", 0.9944, 0.4876, 0.5044], ["O", 0.745, 0.5095, 0.9108], ["O", 0.7044, 0.7079, 0.8737], ["O", 0.1577, 0.5907, 0.5211], ["P", 0.1429, 0.1164, 0.513], ["P", 0.2131, 0.9659, 0.3453], ["O", 0.2944, 0.0351, 0.7931], ["O", 0.3247, 0.9167, 0.9625], ["P", 0.5662, 0.0536, 0.8897], ["O", 0.8422, 0.1504, 0.5633], ["Si", 0.5094, 0.7404, 0.5088], ["Si", 0.9162, 0.5929, 0.4997], ["O", 0.8827, 0.6025, 0.0183], ["O", 0.608, 0.4945, 0.5665], ["O", 0.9924, 0.6382, 0.1808], ["O", 0.0041, 0.3005, 0.1808]]}, "structure_after_r2scan": {"lattice_angstrom": [[12.247, -0.238, -0.104], [-0.238, 12.827, 0.271], [-0.104, 0.271, 12.495]], "sites_fractional": [["O", 0.7186, 0.9111, 0.0689], ["P", 0.0902, 0.2381, 0.1501], ["O", 0.2426, 0.1396, 0.9638], ["O", 0.1749, 0.2924, 0.8414], ["P", 0.8084, 0.4951, 0.0372], ["O", 0.702, 0.0704, 0.1949], ["P", 0.7228, 0.599, 0.8373], ["O", 0.5652, 0.9773, 0.3384], ["O", 0.3909, 0.2629, 0.305], ["P", 0.8673, 0.9222, 0.3329], ["O", 0.175, 0.806, 0.5222], ["O", 0.1438, 0.0261, 0.4254], ["O", 0.208, 0.43, 0.4543], ["O", 0.1759, 0.2503, 0.2408], ["O", 0.4492, 0.6154, 0.1095], ["O", 0.0412, 0.1635, 0.5165], ["O", 0.5524, 0.9169, 0.9431], ["O", 0.7713, 0.4772, 0.1536], ["Si", 0.7023, 0.4856, 0.4983], ["Si", 0.7832, 0.0856, 0.4683], ["O", 0.9917, 0.1358, 0.7196], ["O", 0.618, 0.5443, 0.7762], ["O", 0.6624, 0.5718, 0.4063], ["O", 0.435, 0.5073, 0.6778], ["O", 0.2088, 0.095, 0.6044], ["P", 0.1299, 0.8163, 0.7805], ["O", 0.9539, 0.855, 0.369], ["O", 0.8648, 0.0337, 0.3833], ["P", 0.9579, 0.0896, 0.6194], ["P", 0.1546, 0.2229, 0.9325], ["O", 0.4776, 0.637, 0.4222], ["Si", 0.2468, 0.0005, 0.6862], ["O", 0.7468, 0.8748, 0.3492], ["P", 0.8919, 0.6909, 0.114], ["Si", 0.8841, 0.385, 0.1813], ["O", 0.7935, 0.7106, 0.1707], ["O", 0.566, 0.0485, 0.7827], ["Si", 0.2749, 0.2043, 0.3167], ["O", 0.2284, 0.2051, 0.4391], ["O", 0.1478, 0.2822, 0.0466], ["O", 0.9351, 0.7837, 0.04], ["O", 0.1105, 0.7287, 0.7036], ["O", 0.5332, 0.9556, 0.1347], ["Si", 0.2999, 0.8513, 0.5213], ["O", 0.2367, 0.7967, 0.8413], ["Si", 0.2697, 0.821, 0.9701], ["O", 0.0415, 0.1594, 0.9362], ["Si", 0.7861, 0.0093, 0.124], ["O", 0.9699, 0.4637, 0.2407], ["Si", 0.9976, 0.0759, 0.0286], ["Si", 0.3257, 0.0567, 0.9148], ["O", 0.5931, 0.2919, 0.2911], ["O", 0.3867, 0.7636, 0.5385], ["O", 0.2857, 0.0811, 0.293], ["O", 0.5643, 0.659, 0.6171], ["Si", 0.6451, 0.9126, 0.4199], ["Si", 0.1084, 0.706, 0.5735], ["O", 0.1648, 0.9199, 0.257], ["O", 0.7196, 0.3784, 0.4398], ["O", 0.1131, 0.5796, 0.3507], ["O", 0.4719, 0.3127, 0.1214], ["O", 0.972, 0.9811, 0.5901], ["Si", 0.9957, 0.5774, 0.2849], ["O", 0.3217, 0.9293, 0.6187], ["O", 0.4991, 0.4771, 0.3146], ["O", 0.9818, 0.6826, 0.5476], ["O", 0.6514, 0.0916, 0.9729], ["O", 0.0344, 0.8186, 0.8581], ["O", 0.1407, 0.9248, 0.7234], ["O", 0.9038, 0.6042, 0.3692], ["P", 0.4916, 0.2595, 0.2235], ["Si", 0.5764, 0.0382, 0.224], ["P", 0.5493, 0.5754, 0.3457], ["O", 0.6953, 0.994, 0.5043], ["O", 0.8713, 0.9524, 0.2089], ["O", 0.4196, 0.7777, 0.2245], ["O", 0.1554, 0.7986, 0.0316], ["O", 0.8223, 0.5855, 0.7769], ["O", 0.5839, 0.8141, 0.4761], ["P", 0.3665, 0.6201, 0.9994], ["Si", 0.7133, 0.2931, 0.3487], ["P", 0.4917, 0.7092, 0.1715], ["O", 0.0358, 0.9632, 0.0022], ["O", 0.4294, 0.5875, 0.9099], ["O", 0.2555, 0.5869, 0.0315], ["O", 0.311, 0.9227, 0.4091], ["O", 0.0651, 0.1195, 0.1369], ["O", 0.5795, 0.6585, 0.2514], ["O", 0.5, 0.1366, 0.2175], ["O", 0.8684, 0.0773, 0.0465], ["O", 0.8145, 0.5339, 0.5476], ["O", 0.7226, 0.1791, 0.4058], ["O", 0.5745, 0.7735, 0.0884], ["O", 0.8878, 0.401, 0.0433], ["P", 0.1367, 0.5164, 0.4621], ["P", 0.594, 0.8894, 0.0556], ["P", 0.5482, 0.5428, 0.6711], ["Si", 0.0411, 0.8403, 0.9891], ["O", 0.3706, 0.7525, 0.9967], ["O", 0.809, 0.3106, 0.2618], ["O", 0.4502, 0.0887, 0.9412], ["O", 0.017, 0.4887, 0.5037], ["O", 0.7288, 0.4981, 0.9443], ["O", 0.6917, 0.6915, 0.892], ["O", 0.1765, 0.6051, 0.5411], ["P", 0.1519, 0.1235, 0.4976], ["P", 0.2234, 0.9785, 0.3368], ["O", 0.3012, 0.0516, 0.7875], ["O", 0.2961, 0.9446, 0.9717], ["P", 0.5662, 0.0508, 0.8991], ["O", 0.8478, 0.1337, 0.5698], ["Si", 0.5045, 0.7181, 0.5161], ["Si", 0.9243, 0.5799, 0.4957], ["O", 0.8828, 0.5996, 0.0299], ["O", 0.6151, 0.4734, 0.5933], ["O", 0.9956, 0.6625, 0.1841], ["O", 0.9863, 0.2879, 0.1737]]}, "run_times": ["r²SCAN and HSE06 on the channel's crystal in our DFT code (8 atoms): 8 s on 16 vCPUs (Intel Xeon).", "melt, quench and vibrations of the glass with PET-MAD, 6 runs (117 atoms): 1,514 to 3,008 s each on 4 vCPUs (AMD EPYC, Intel Xeon).", "r²SCAN relaxation of the glass in our DFT code, 6 runs (117 atoms): 183 to 1,057 s each on 16 vCPUs (AMD EPYC).", "levels of the glass in our DFT code, once with HSE06 and twice with dielectric-dependent PBE0, 6 runs (117 atoms): 254 to 480 s each on 16 vCPUs (AMD EPYC).", "melt and quench of the insulator on the channel with PET-MAD, 10 runs (284 atoms): 768 to 2,045 s each on 16 vCPUs (AMD EPYC, Intel Xeon).", "r²SCAN relaxation of the stack in our DFT code, 10 runs (380 atoms): 212 to 652 s each on 16 vCPUs (AMD EPYC, Intel Xeon)."]}